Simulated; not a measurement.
{"formula": "Rb2Mg5As4", "space_group": "Cmcm", "property": "point defect", "of": {"defect": "Mg vacancy", "site": ["Mg", "4c", 0, 0.0061, 0.25]}, "method": {"name": "HSE06 supercell at one k-point, with the atoms held where r²SCAN+rVV10 left them after a search in PBEsol, and corrected for its size", "program": "VASP 6.6.1, with our DFT code for the band gap and the permittivities, and pydefect 0.10.1 for the correction", "known_error": "This sort of defect wasn't checked systematically, but donors' levels deeper than 0.1 eV were 0.3 eV from measured ones on average, and anion vacancies' 0.5 eV; it binds localised holes less deeply than our study in r²SCAN, by up to 2 eV in the widest gaps."}, "notes": ["Charges from +4 to −2 were calculated, in a supercell of 66 atoms whose images lie 12.2 Å apart. There, at one mean-value k-point, away from Γ, VASP relaxed 37 defect structures with PBEsol, and then, with r²SCAN+rVV10, the best at each charge that the defect held. A relaxation stops, often at its first step in the second functional, once it is predicted to gain under 4 meV more in the first or 8 meV in the second, and that gain is counted. One that runs out of steps may have up to 50 meV left. The size correction (after Kumagai and Oba) uses a static permittivity of 11.1 to 12.8 by axis. Of three sites it is on the one that is lowest at a charge of −2, by 0.16 and 0.17 eV in PBEsol. Its other charges were started only there, and on another site its levels may differ.", "At a charge of 0 or above, the vacancy's holes can bond the anions around it in many ways. So further starting structures brought those anions together, or moved one towards the empty site. The most promising new structures, if any, were also relaxed in r²SCAN+rVV10, and count where it finds them clearly lower. A still lower one isn't ruled out.", "Only the nearest neighbours are listed, so longer bonds may be left out.", "The remaining notes are on the crystal's structure and ground state.", "The gap in r²SCAN+rVV10 is typically 20 to 30% too narrow, by our tests."], "caution": "Some of these results are doubtful; see the notes after them.", "values": {"host_band_gap_eV": 2.1, "stable_charges": [0, -1, -2], "transition_levels": [{"charges": "0/-1", "above_valence_band_eV": 0.79, "below_conduction_band_eV": 1.31}, {"charges": "-1/-2", "above_valence_band_eV": 0.93, "below_conduction_band_eV": 1.18}]}, "structure": {"cell": {"a": 12.218, "b": 7.332, "c": 12.309}, "sites": [["Rb", "8e", 0.2123, 0, 0], ["Mg", "4c", 0, 0.0061, 0.25], ["Mg", "8f", 0, 0.3588, 0.6093], ["Mg", "8g", 0.1441, 0.3741, 0.25], ["As", "8f", 0, 0.2726, 0.0964], ["As", "8g", 0.1567, 0.7452, 0.25]], "relaxed_in": "r²SCAN+rVV10", "starting_structure": "a guess, made by putting other elements into another crystal's structure, and relaxing or resizing it with learned potentials"}, "ground_state": {"method": "r²SCAN+rVV10", "program": "our DFT code", "energy_above_hull_meV_per_atom": 0, "magnetic_order": "none"}, "notes_on_the_results": {"notes": ["VASP then ran HSE06 on four of the defect's structures and on the perfect cell, with the atoms held. Those are the states that were stable in r²SCAN or might become so, and the hybrid hasn't tested any other charge. The valence-band top is the perfect cell's highest level, moved by r²SCAN's step from its k-point to the true top, and the gap of 2.1 eV is HSE06's by our DFT code.", "As the Fermi level rises through the gap, the defect's charge goes from 0 to −1, then −2. (0/−1) lies 0.79 eV above the valence-band top and 1.31 eV below the conduction-band bottom. (−1/−2) lies 0.93 eV above the valence-band top and 1.18 eV below the conduction-band bottom. No positive state was found to be stable in the gap.", "Counting from the valence-band top, the study from r²SCAN+rVV10's energies, in the same gap, has (0/−1) unsettled at 0.47 eV; (−1/−2) at 1.15 eV. That study's energy at a charge of −1 isn't plain r²SCAN's, whose self-interaction tends to spread a carrier. The trapped hole's energy is taken from its orbital, as calculated in the same structure without that carrier.", "At a charge of −2, its 4 nearest As (at first 2.71 Å away) move about 0.1 Å outwards, and its 4 nearest Mg (at first 3.19 to 3.22 Å away) move about 0.2 Å inwards. At a charge of −1, with one unpaired electron and 47% of the atoms' spin on one As, its 4 nearest As (at first 2.71 Å away) move about 0.15 Å outwards, and its 4 nearest Mg (at first 3.19 to 3.22 Å away) move by up to 0.3 Å inwards. At a charge of 0, one Mg atom nearby moves 1.5 Å, to lie between two empty sites, and then has 4 As at 2.58 to 3.00 Å, and two As have formed a bond of 2.77 Å.", "With self-interaction taken out, the study in r²SCAN traps a hole 1.15 eV from the valence-band top, at a charge of −1. Methods can differ by half an eV or more on such a carrier, even on one structure.", "The charge −1 is stable by only 0.07 eV, which is within this method's error, so it may not be stable at all."]}, "run_times": {"this_property": ["Our DFT code, r²SCAN single point (22 atoms, 16 k-points): 16 s on 4 vCPUs (Intel Xeon).", "Our DFT code, r²SCAN single point (22 atoms, 81 k-points): 9 s on 16 vCPUs (AMD EPYC).", "Our DFT code, r²SCAN single point with band energies, 2 runs (22 atoms, 16 k-points): 6 s (bands at 17 k-points) and 18 s (bands at 43 k-points) on 16 vCPUs.", "Our DFT code, r²SCAN single point with band energies, 2 runs (22 atoms): 28 s (16 k-points, bands at 8 k-points) and 37 s (32 k-points, bands at 4 k-points) on 4 vCPUs (Intel Xeon).", "Our DFT code, HSE06 single point with band energies (22 atoms, 24 k-points, bands at 1 k-point): 1.9 min on 32 vCPUs (Intel Xeon).", "Our DFT code, r²SCAN DFPT Γ-point phonons, permittivity and Born charges with their ground state (22 atoms, 32 k-points, further k-points of its own for the field's response): 2.5 min on 16 vCPUs (AMD EPYC).", "pydefect, finite-size charge corrections, 47 runs: 2 to 4 s each on 4 vCPUs, summing to 1.8 min.", "Its runs, timed or not, include those on the perfect crystal, and the semilocal search for the defect's structures."]}}